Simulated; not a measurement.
{"formula": "LaMo2O6", "space_group": "P2_1", "property": "electric field gradients and quadrupole couplings", "method": {"name": "r²SCAN+U (U = 2.7 eV on Mo)", "program": "dft", "known_error": "In our tests on 74 crystals, none a known magnet or with a U, 83 quadrupole couplings lay typically 10% from the measured ones, but small ones can be far off, and in four salts with nearly degenerate d orbitals Fe's Mössbauer splittings were mostly 1.6 to 3 times too large."}, "notes": ["The gradients are for atoms at rest. Vzz is the tensor's principal value of largest size. A coupling is the size of eQVzz/h, for the isotope's tabulated quadrupole moment Q (Stone, IAEA, INDC(NDS)-0833, 2021). A site's number counts its element's sites in the structure's order.", "The gradients are those of the magnetic state, whose order, uneven filling of the orbitals or slight distortion can give a site a gradient or an asymmetry that the structure's symmetry forbids. Where it makes a site's atoms differ, the largest is given. An NQR line leaves out the hyperfine field of that order, which would split it.", "The remaining notes are on the crystal's structure and ground state.", "The gap in r²SCAN+U may be too narrow, but a U on Mo or W can also open a gap in a crystal that is really a metal.", "r²SCAN+U can choose the wrong magnetic order, or give one to a crystal that really has none.", "With a U, an order of the d orbitals can distort a crystal far more than it really does."], "caution": "Some of these results are doubtful; see the notes after them.", "values": {"sites": {"La": {"Vzz_1e21_V_per_m2": -5.28, "asymmetry": 0.65, "Vzz_axis": "at 45° to its shortest bond (to O)", "isotope": "139La", "quadrupole_coupling_size_MHz": 26.3, "highest_NQR_line_MHz": 5.39}, "Mo1": {"Vzz_1e21_V_per_m2": 8.29, "asymmetry": 0.95, "isotope": "95Mo", "quadrupole_coupling_size_MHz": 4.41, "highest_NQR_line_MHz": 1.18}, "Mo2": {"Vzz_1e21_V_per_m2": -3.0, "asymmetry": 0.84, "isotope": "95Mo", "quadrupole_coupling_size_MHz": 1.6, "highest_NQR_line_MHz": 0.434}, "O1": {"Vzz_1e21_V_per_m2": -1.57, "asymmetry": 0.43, "isotope": "17O", "quadrupole_coupling_size_MHz": 0.971, "highest_NQR_line_MHz": 0.282}, "O2": {"Vzz_1e21_V_per_m2": -1.64, "asymmetry": 0.8, "isotope": "17O", "quadrupole_coupling_size_MHz": 1.02, "highest_NQR_line_MHz": 0.278}, "O3": {"Vzz_1e21_V_per_m2": 1.84, "asymmetry": 0.86, "isotope": "17O", "quadrupole_coupling_size_MHz": 1.14, "highest_NQR_line_MHz": 0.308}, "O4": {"Vzz_1e21_V_per_m2": -2.75, "asymmetry": 0.46, "isotope": "17O", "quadrupole_coupling_size_MHz": 1.7, "highest_NQR_line_MHz": 0.491}, "O5": {"Vzz_1e21_V_per_m2": -4.83, "asymmetry": 0.19, "isotope": "17O", "quadrupole_coupling_size_MHz": 2.99, "highest_NQR_line_MHz": 0.89}, "O6": {"Vzz_1e21_V_per_m2": -1.49, "asymmetry": 0.96, "isotope": "17O", "quadrupole_coupling_size_MHz": 0.925, "highest_NQR_line_MHz": 0.247}}}, "structure": {"cell": {"a": 5.104, "b": 9.435, "c": 5.221, "beta": 91.21}, "sites": [["La", "2a", 0.0082, 0, 0.2521], ["Mo", "2a", 0.4919, 0.3441, 0.2457], ["Mo", "2a", 0.4941, 0.6677, 0.254], ["O", "2a", 0.2774, 0.32, 0.9374], ["O", "2a", 0.283, 0.0019, 0.8629], ["O", "2a", 0.2833, 0.5149, 0.3884], ["O", "2a", 0.2835, 0.1922, 0.4489], ["O", "2a", 0.295, 0.8241, 0.419], ["O", "2a", 0.3056, 0.6807, 0.9415]], "relaxed_in": "r²SCAN+U (U = 2.7 eV on Mo)", "starting_structure": "a calculated one from the Alexandria database"}, "ground_state": {"method": "r²SCAN+U", "program": "dft", "energy_above_hull_meV_per_atom": 71, "magnetic_order": "antiferromagnetic"}, "notes_on_the_results": {"notes": ["Where the asymmetry is near 1, Vzz's sign and axis say little.", "The remaining notes are on the crystal's structure and ground state.", "The crystal's relaxation began in space group P-31m with 9 atoms in the primitive cell, and didn't keep that symmetry.", "Against the structure on which the magnetic orders were first compared, the lowest one's relaxation shifts atoms by up to 0.11 Å.", "The electrons with a U may settle in several states, and this is the lowest that a search found in this cell.", "A U works against bonds between atoms of Mo or W, and favours moments in their place: in our tests with r²SCAN, it removed the pairs of MoO₂'s measured structure, and took the real La₂Mo₂O₇ from 9 to 67 meV per atom above the hull. Here such atoms have moments and lie near enough to bond, so those moments, the structure and any gap may be false, and the crystal may seem more stable than it is."]}, "run_times": {"this_property": ["r²SCAN+U single point with electric field gradients (36 atoms, 72 k-points, spin-polarised): 69 s on 16 vCPUs (AMD EPYC)."]}}